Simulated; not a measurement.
{"formula": "CsKGeTeS2", "space_group": "C2/m", "property": "spin–orbit splittings at the band edges", "method": {"name": "r²SCAN with spin–orbit coupling", "program": "dft", "known_error": "In our tests on 11 semiconductors with no atom heavier than tellurium, r²SCAN's split-off energies were typically 5% under the measured ones (in Carrier and Wei, arXiv:cond-mat/0403409), while its gaps are usually too narrow, and its spin splittings have had only one test against measurement (Sakano et al., arXiv:1205.3005)."}, "notes": ["The bands, and so the gap, were made self-consistent with spin–orbit coupling, with no atom moved.", "The crystal has an inversion, which with time reversal keeps every level twofold, so no band's spins are split.", "Coordinates of k are in the reciprocal axes of the conventional cell.", "The remaining notes are on the crystal's structure and ground state.", "The gap in r²SCAN+rVV10 is typically 20 to 30% too narrow, by our tests."], "values": {"r²SCAN_gap_without_the_coupling_eV": 1.81, "r²SCAN_gap_with_the_coupling_eV": 1.75, "valence_top_at": "zone-boundary point k = (1, 0, 0)", "conduction_bottom_at": "zone-boundary point k = (1, 0, −0.5)", "valence_spin_splitting_meV": 0, "valence_spin_splitting_coefficient_α_eV_Å": 0, "conduction_spin_splitting_meV": 0, "conduction_spin_splitting_coefficient_α_eV_Å": 0}, "structure": {"cell": {"a": 13.898, "b": 7.081, "c": 10.342, "beta": 127.25}, "sites": [["Cs", "4i", 0.2282, 0, 0.8546], ["K", "4i", 0.4258, 0, 0.6261], ["Ge", "4i", 0.1203, 0, 0.1821], ["Te", "4i", 0.1104, 0, 0.4174], ["S", "4g", 0, 0.2365, 0], ["S", "4i", 0.2986, 0, 0.2412]], "relaxed_in": "r²SCAN+rVV10", "starting_structure": "a calculated one from the Open Quantum Materials Database"}, "ground_state": {"method": "r²SCAN+rVV10", "program": "dft", "energy_above_hull_meV_per_atom": 13, "magnetic_order": "none"}, "notes_on_the_results": {"notes": ["Without the coupling, the valence edge at the zone-boundary point k = (1, 0, 0) has three levels within 553 meV. With it, the second pair of levels there lies 435 meV lower than the first, and the third 689 meV lower. The closest fit to one threefold level has a split-off energy of 310 meV. That doesn't count as a value, since levels so far apart may be unrelated, and fit by chance.", "Without the coupling, the conduction edge isn't a threefold level that lies clear of the other bands, so it gets no split-off energy."]}, "run_times": {"this_property": ["r²SCAN single point, 2 runs (12 atoms): 15 s (30 k-points) and 30 s (108 k-points) on 4 vCPUs (Intel Xeon).", "r²SCAN single point with band energies (12 atoms, 30 k-points, bands at 63 k-points): 13 s on 16 vCPUs (Intel Xeon).", "r²SCAN single point with band energies (12 atoms, 30 k-points, bands at 21 k-points): 33 s on 4 vCPUs (Intel Xeon).", "r²SCAN+SOC single point with band energies (12 atoms, 30 k-points, with a search for the band edges over many further k-points): 22 s on 16 vCPUs (Intel Xeon).", "Together these used 15 vCPU-minutes."]}}